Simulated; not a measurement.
{"formula": "Tl3WO7", "space_group": "Cmcm", "property": "optical response and colour of a metal", "method": {"name": "r²SCAN", "program": "dft", "known_error": "In our tests on 21 metals, its reflectance near 633 nm missed the measured one by 4 percentage points in the median, but by 19 to 28 in copper, TiN and AuAl₂, and in an earlier test by 38 in VN."}, "notes": ["The spectrum is that of independent particles, without local fields or spin–orbit coupling. The free electrons' damping isn't calculated, but taken as 0.1 eV. The transitions between bands are smeared by 0.1 eV, and their lifetimes, which would smooth peaks and dips, are left out.", "A reflectance is a flat surface's at normal incidence, and the colour is that of its mirror reflection in daylight. They and ε are means over polarisations. The film is free-standing and has that mean ε, and the sunlight is AM1.5G. The sphere is far smaller than the wavelength, and a value for a range is a mean over photon energy.", "The lowest plasmon is taken as the first energy at which ε₁ rises through zero with an ε₂ under 2, or under 5 if that zero is sharp. The strongest peak of energy loss can lie far higher."], "caution": "Some of these results are doubtful; see the notes after them.", "structure": {"cell": {"a": 10.708, "b": 7.563, "c": 7.536}, "sites": [["Tl", "4c", 0, 0.4746, 0.25], ["Tl", "8d", 0.25, 0.25, 0], ["W", "4c", 0, 0.9959, 0.25], ["O", "4a", 0, 0, 0], ["O", "8e", 0.3584, 0, 0], ["O", "8g", 0.1237, 0.1892, 0.25], ["O", "8g", 0.1289, 0.8288, 0.25]], "relaxed_in": "r²SCAN", "starting_structure": "a calculated one from the Alexandria database"}, "values": {"unscreened_plasma_energy_of_free_electrons_eV": 1.7, "least_unscreened_plasma_energy_over_polarisations_eV": 0.55, "polarisation_of_plasmon_and_onset": "along c", "lowest_plasmon_eV": 5.75, "interband_onset_eV": 0.81, "reflectance_percent": {"450 nm": 25, "550 nm": 22, "633 nm": 19, "650 nm": 18}, "permittivity_at_633_nm": {"ε1": 6.2, "ε2": 1.6}, "interband_ε2": {"0.5 eV": 2.0, "0.75 eV": 3.4, "1 eV": 5.9, "1.25 eV": 6.1, "1.5 eV": 2.7, "2 eV": 1.6, "3 eV": 3.1, "5 eV": 7.3}, "colour_CIELAB": {"L*": 54, "a*": -2, "b*": -6, "C*": 6}, "sunlight_absorbed_by_an_opaque_piece_percent": 75, "daylight_through_a_10_nm_film_percent": 74, "width_of_hyperbolic_range_eV": 0.48, "absorption_of_a_small_sphere_in_water_um2_per_um3": {"400 to 700 nm": 5.3, "700 to 1350 nm": 7.5}, "mean_interband_ε2_from_800_to_2500_nm": 4.4}, "ground_state": {"method": "r²SCAN", "program": "dft", "energy_above_hull_meV_per_atom": 39, "magnetic_order": "none"}, "notes_on_the_results": {"notes": ["The free electrons' plasma energy is 1.70 eV (0.6 along a, 0.8 along b and 2.8 along c). The plasmon is given for light polarised along c, where the crystal conducts best. That polarisation's ε₁ first rises through zero at 0.86 eV, but with an ε₂ of 2.7 that is too damped to count as a plasmon. With such a loss a zero counts only if its width is under a fifth of its energy, and this one's width is 0.19 eV, which depends on the assumed damping. The lowest zero that is sharp, or has little loss, is the plasmon at 5.75 eV. By axis, the lowest plasmons are: none under 8 eV (a zero at 0.11 eV is too damped) along a, none under 8 eV (a zero at 0.24 eV is too damped) along b and 5.75 eV (a zero at 0.86 eV is too damped) along c.", "Up to 8 eV, the mean ε₂ of the transitions between bands has local peaks of 6.8 at 1.1 eV and 7.8 at 4.4 eV. For light polarised along c, the ε₂ of the transitions between bands first reaches 1 at 0.81 eV. A clear window, in which it stays under 1 just above the plasmon, is looked for only where the plasmon lies under 5 eV.", "At 633 nm, depending on the polarisation, it reflects 20% along a, 23% along b and 14% along c, a contrast of 9 points.", "Between 0.5 and 5 eV, a small sphere of it in water absorbs with its most prominent peak at 0.76 eV, where its cross-section for each volume is 12 μm² per μm³ and ε is −3.5 + 2.4i for the polarisation that absorbs most. By 5 eV that cross-section has risen further, to 54. The sphere's plasmon needs ε₁ near −3.5 and a small ε₂.", "From 0.3 eV, the lowest energy that is looked at, to 0.78 eV the crystal is hyperbolic: ε₁ is negative for one polarisation and positive for another, and in both larger in size than ε₂. The loss matters least at 0.51 eV, where ε is 14 + 6.1i along a, 7.5 + 0.61i along b and −20 + 5.7i along c. Its upper end is set by the negative ε₁, and just beyond it ε is −2.3 + 2.4i along c.", "Its free electrons move almost only along one direction. Such a metal often opens a gap by a Peierls distortion, which needs a larger cell or less symmetry than the relaxation allows."]}, "run_times": {"this_property": ["r²SCAN single point with independent-particle optics (22 atoms, 192 k-points, 96-point k-mesh for the optics, 201 bands, k·p interpolation between the k-points): 53 s on 16 vCPUs (Intel Xeon)."]}}